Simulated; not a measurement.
{"material": "Mo(110) on V₂C(111) (ζ-Fe₂N structure)", "family": "metal films on conducting carbides and nitrides", "design": {"metal": "Mo(110)", "substrate": "V2C(111)"}, "interface": "Mo(110) on V₂C(111) (ζ-Fe₂N structure)", "metal_structure": "bcc", "model": "A clean film on a clean face, at 0 K. It is strained to a common cell with at least six of its atoms to a layer, and never to a smaller one or a multiple of that, even where the two lattices match, so it usually meets the face at many different sites. The work of adhesion is the work to part them, or twice the metal's surface energy if that is less. The contact angle follows from it by the Young–Dupré equation.", "method": "r²SCAN+rVV10 with PAW at 450 eV, in the DFT code. The learned potential PET-MAD searched for the face's reconstruction and the film's placing, and DFT relaxed the lowest that it found, with the ceramic's lower half held and the film's outer layers rigid. There is no dipole correction. Each material's crystal and surface energy, and an insulator's band edges, were calculated once beforehand, and aren't among this design's timed runs.", "check_against_measurements": {"summary": "The work of adhesion was compared with published wetting, mostly read at second hand (Samsonov 1980, Xiao 1996, Nicholas 1998, Frage 2002, and others). Nearly all is of liquid drops, whose works were divided by 0.78, the median ratio of the liquids' measured tensions to the calculated surface energies. Only six pairs on these crystals were scored, too few for a verdict. Changes between Ag, Cu, Co and Ni on TiN were 0.89 J/m² off, against 1.68 for predicting none. The one change of substrate was 2.7 J/m² off, against a single doubtful angle for Co on ZrN, so the least change is supported only for a change of metal. On TiN and TiC, Ag, Cu, Co and Sn came out 0.5 to 1.2 J/m² too high. Pairs that reacted in the laboratory or were disputed were left out, though some are allowed here, such as Co on TiC. The angle was not scored, and the height is unchecked. Those six are all on the rock salt structure. Two that were found later, Cu on Mo₂C and Ag on Ti₂SnC, were missed by 0.1 and 0.2 J/m². The second was calculated to wet fully, so its value is just twice silver's surface energy. The other structures are unchecked, as are films of Sb, Bi and compounds.", "properties": {"work of adhesion": {"bar": "missed, with an error in a change of 1.30 J/m² where at most 0.45 was allowed, on 4 independent changes where 8 were needed", "least_change_taken_as_resolved": "1.5 J/m²"}}}, "work_of_adhesion_J_per_m2": 4.53, "work_to_part_J_per_m2": 4.53, "work_to_part_before_sides_relax_J_per_m2": 5.41, "work_to_part_by_PET_MAD_J_per_m2": 3.94, "given_back_as_sides_relax_J_per_m2": {"film": 0.57, "ceramic": 0.31}, "contact_angle_degrees": 70, "metal_surface_energy_J_per_m2": 3.37, "ceramic_surface_energy_mean_of_both_faces_J_per_m2": 3.33, "first_layer_above_highest_ceramic_atom_angstrom": 1.59, "first_layer_to_nearest_ceramic_atom": {"Mo–V": {"least_angstrom": 2.36, "mean_angstrom": 2.57, "film_atoms": 13, "film_atoms_near_the_least": 10, "near_means_within_angstrom": 0.35}, "Mo–C": {"least_angstrom": 2.15, "mean_angstrom": 2.76, "film_atoms": 13, "film_atoms_near_the_least": 5, "near_means_within_angstrom": 0.35}}, "in_the_top_angstrom_of_a_cell_of_the_bare_face": "3 V and 2 C", "area_angstrom2": 89.2, "film_principal_strains": [0.0202, -0.0375], "angle_as_laid_between_film_shortest_in_plane_bond_and_face_shortest_repeat_degrees": 21.9, "k_mesh": [4, 2, 1], "crystals": ["V₂C is indexed in Pbcn, with a = 4.503 Å, b = 5.727 Å, c = 4.994 Å, as DFT relaxed it. It started from the Crystallography Open Database's entry 1533881, which PET-MAD relaxed first."], "structure_relaxed_by_PET_MAD": {"cell_angstrom": [[6.724, 0.0, 0.0], [0.693, 13.264, 0.0], [0.0, 0.0, 27.369]], "elements": ["V", "V", "V", "V", "V", "V", "C", "C", "C", "C", "V", "V", "V", "V", "C", "C", "C", "C", "V", "V", "V", "V", "V", "V", "V", "V", "V", "V", "V", "V", "C", "C", "C", "C", "V", "V", "V", "V", "C", "C", "C", "C", "V", "V", "V", "V", "V", "V", "V", "V", "V", "V", "V", "V", "C", "C", "C", "C", "V", "V", "V", "V", "C", "C", "C", "C", "V", "V", "V", "V", "V", "V", "Mo", "Mo", "Mo", "Mo", "Mo", "Mo", "Mo", "Mo", "Mo", "Mo", "Mo", "Mo", "Mo", "Mo", "Mo", "Mo", "Mo", "Mo", "Mo", "Mo", "Mo", "Mo", "Mo", "Mo", "Mo", "Mo", "Mo", "Mo", "Mo", "Mo", "Mo", "Mo", "Mo", "Mo", "Mo", "Mo", "Mo", "Mo", "Mo", "Mo", "Mo", "Mo", "Mo", "Mo", "Mo", "Mo", "Mo", "Mo", "Mo", "Mo", "Mo", "Mo"], "positions_angstrom": [[2.548, 0.775, 5.5], [6.256, 7.407, 5.5], [5.268, 0.414, 6.039], [2.252, 7.047, 6.039], [4.353, 5.203, 6.28], [1.338, 11.836, 6.28], [2.402, 5.074, 6.149], [6.11, 11.706, 6.149], [3.93, 1.931, 6.113], [0.915, 8.563, 6.113], [0.477, 4.966, 6.545], [4.186, 11.598, 6.545], [2.511, 3.2, 6.836], [6.22, 9.832, 6.836], [0.526, 3.021, 6.844], [4.234, 9.653, 6.844], [5.784, 6.359, 6.992], [2.768, 12.991, 6.992], [5.3, 2.971, 7.198], [2.284, 9.604, 7.198], [0.631, 1.109, 7.429], [4.34, 7.741, 7.429], [3.469, 0.838, 7.928], [0.453, 7.47, 7.928], [2.506, 5.711, 8.219], [6.215, 12.343, 8.219], [5.359, 5.434, 8.692], [2.343, 12.066, 8.692], [0.711, 3.531, 8.929], [4.42, 10.163, 8.929], [5.45, 3.458, 9.151], [2.435, 10.09, 9.151], [0.234, 0.142, 9.151], [3.943, 6.774, 9.151], [3.465, 3.301, 9.323], [7.174, 9.933, 9.323], [5.567, 1.529, 9.72], [2.532, 8.159, 9.696], [2.072, 4.668, 9.892], [5.831, 11.339, 9.816], [3.589, 1.374, 9.916], [0.55, 7.997, 9.898], [1.622, 1.278, 10.214], [5.295, 7.9, 10.159], [0.628, 6.009, 10.3], [4.399, 12.65, 10.292], [3.462, 5.767, 10.829], [7.257, 12.397, 10.8], [5.486, 3.955, 11.122], [2.525, 10.599, 11.1], [1.631, 3.699, 11.614], [5.443, 10.332, 11.42], [3.806, 1.778, 11.926], [0.665, 8.45, 11.877], [6.861, 5.125, 11.939], [4.014, 11.655, 11.916], [1.815, 1.749, 12.231], [5.382, 8.52, 12.284], [6.546, 1.538, 12.548], [3.41, 8.183, 12.233], [5.486, 6.552, 12.693], [2.717, 13.018, 12.616], [5.015, 2.85, 13.066], [2.104, 9.514, 12.879], [3.461, 6.352, 12.851], [7.485, 12.838, 12.803], [1.46, 6.161, 12.983], [5.507, 12.628, 12.934], [3.653, 4.408, 13.097], [0.734, 10.867, 13.06], [6.47, 4.087, 13.488], [3.921, 10.374, 13.385], [6.497, 2.608, 15.332], [4.033, 3.635, 15.291], [1.57, 4.679, 15.27], [5.732, 5.716, 15.232], [3.222, 6.7, 15.003], [0.621, 7.745, 15.034], [4.81, 8.725, 15.118], [2.107, 9.836, 15.155], [6.185, 10.949, 15.242], [3.641, 12.087, 15.198], [1.075, 12.964, 14.945], [5.274, 14.046, 14.983], [2.11, 1.954, 14.35], [0.144, 1.164, 17.366], [4.33, 2.176, 17.42], [1.853, 3.196, 17.424], [6.074, 4.256, 17.471], [3.524, 5.266, 17.418], [1.023, 6.309, 17.365], [5.169, 7.32, 17.336], [2.644, 8.331, 17.34], [6.818, 9.341, 17.379], [4.229, 10.374, 17.391], [1.68, 11.405, 17.377], [5.873, 12.428, 17.371], [3.332, 13.46, 17.345], [6.455, 2.71, 19.646], [3.922, 3.73, 19.646], [1.389, 4.75, 19.646], [5.58, 5.771, 19.646], [3.048, 6.791, 19.646], [0.514, 7.811, 19.646], [4.706, 8.832, 19.646], [2.173, 9.852, 19.646], [6.364, 10.872, 19.646], [3.831, 11.893, 19.646], [1.298, 12.913, 19.646], [5.49, 13.934, 19.646], [2.264, 1.689, 19.646], [0.168, 1.179, 21.869], [4.359, 2.2, 21.869], [1.826, 3.22, 21.869], [6.018, 4.24, 21.869], [3.485, 5.261, 21.869], [0.952, 6.281, 21.869], [5.143, 7.301, 21.869], [2.61, 8.322, 21.869], [6.802, 9.342, 21.869], [4.269, 10.362, 21.869], [1.736, 11.383, 21.869], [5.927, 12.403, 21.869], [3.394, 13.423, 21.869]]}, "structure_relaxed_by_DFT": {"cell_angstrom": [[6.724, 0.0, 0.0], [0.693, 13.264, 0.0], [0.0, 0.0, 27.369]], "elements": ["V", "V", "V", "V", "V", "V", "C", "C", "C", "C", "V", "V", "V", "V", "C", "C", "C", "C", "V", "V", "V", "V", "V", "V", "V", "V", "V", "V", "V", "V", "C", "C", "C", "C", "V", "V", "V", "V", "C", "C", "C", "C", "V", "V", "V", "V", "V", "V", "V", "V", "V", "V", "V", "V", "C", "C", "C", "C", "V", "V", "V", "V", "C", "C", "C", "C", "V", "V", "V", "V", "V", "V", "Mo", "Mo", "Mo", "Mo", "Mo", "Mo", "Mo", "Mo", "Mo", "Mo", "Mo", "Mo", "Mo", "Mo", "Mo", "Mo", "Mo", "Mo", "Mo", "Mo", "Mo", "Mo", "Mo", "Mo", "Mo", "Mo", "Mo", "Mo", "Mo", "Mo", "Mo", "Mo", "Mo", "Mo", "Mo", "Mo", "Mo", "Mo", "Mo", "Mo", "Mo", "Mo", "Mo", "Mo", "Mo", "Mo", "Mo", "Mo", "Mo", "Mo", "Mo", "Mo"], "positions_angstrom": [[2.548, 0.775, 5.5], [6.256, 7.407, 5.5], [5.268, 0.414, 6.039], [2.252, 7.047, 6.039], [4.353, 5.203, 6.28], [1.338, 11.836, 6.28], [2.402, 5.074, 6.149], [6.11, 11.706, 6.149], [3.93, 1.931, 6.113], [0.915, 8.563, 6.113], [0.477, 4.966, 6.545], [4.186, 11.598, 6.545], [2.511, 3.2, 6.836], [6.22, 9.832, 6.836], [0.526, 3.021, 6.844], [4.234, 9.653, 6.844], [5.784, 6.359, 6.992], [2.768, 12.991, 6.992], [5.3, 2.971, 7.198], [2.284, 9.604, 7.198], [0.631, 1.109, 7.429], [4.34, 7.741, 7.429], [3.469, 0.838, 7.928], [0.453, 7.47, 7.928], [2.506, 5.711, 8.219], [6.215, 12.343, 8.219], [5.359, 5.434, 8.692], [2.343, 12.066, 8.692], [0.711, 3.531, 8.929], [4.42, 10.163, 8.929], [5.45, 3.458, 9.151], [2.435, 10.09, 9.151], [0.234, 0.142, 9.151], [3.943, 6.774, 9.151], [3.465, 3.301, 9.323], [7.174, 9.933, 9.323], [5.575, 1.526, 9.714], [2.532, 8.157, 9.67], [2.071, 4.672, 9.886], [5.826, 11.335, 9.816], [3.587, 1.385, 9.908], [0.546, 8.013, 9.895], [1.615, 1.273, 10.201], [5.278, 7.924, 10.141], [0.631, 6.024, 10.265], [4.398, 12.652, 10.26], [3.47, 5.761, 10.808], [7.256, 12.394, 10.792], [5.504, 3.923, 11.107], [2.537, 10.59, 11.078], [1.617, 3.702, 11.589], [5.421, 10.341, 11.429], [3.803, 1.757, 11.898], [0.667, 8.431, 11.857], [6.855, 5.141, 11.908], [4.009, 11.673, 11.908], [1.817, 1.759, 12.23], [5.384, 8.529, 12.303], [6.548, 1.529, 12.472], [3.403, 8.176, 12.198], [5.491, 6.554, 12.664], [2.703, 13.016, 12.573], [5.012, 2.789, 13.121], [2.098, 9.508, 12.842], [3.467, 6.344, 12.818], [7.459, 12.852, 12.794], [1.455, 6.178, 12.963], [5.491, 12.64, 12.912], [3.658, 4.386, 12.994], [0.739, 10.872, 13.013], [6.48, 4.076, 13.443], [3.888, 10.358, 13.371], [6.527, 2.581, 15.272], [4.079, 3.619, 15.232], [1.58, 4.67, 15.173], [5.738, 5.716, 15.154], [3.224, 6.686, 14.964], [0.642, 7.738, 14.988], [4.82, 8.699, 15.014], [2.115, 9.826, 15.101], [6.165, 10.926, 15.167], [3.635, 12.107, 15.147], [1.089, 12.956, 14.919], [5.287, 14.05, 14.967], [2.146, 1.918, 14.351], [0.182, 1.15, 17.323], [4.361, 2.164, 17.365], [1.877, 3.19, 17.352], [6.076, 4.244, 17.406], [3.548, 5.259, 17.371], [1.031, 6.292, 17.314], [5.195, 7.301, 17.302], [2.667, 8.315, 17.298], [6.826, 9.32, 17.32], [4.256, 10.339, 17.331], [1.692, 11.376, 17.33], [5.89, 12.397, 17.322], [3.346, 13.442, 17.306], [6.475, 2.702, 19.577], [3.942, 3.723, 19.577], [1.409, 4.743, 19.577], [5.6, 5.763, 19.577], [3.067, 6.784, 19.577], [0.534, 7.804, 19.577], [4.726, 8.824, 19.577], [2.193, 9.845, 19.577], [6.384, 10.865, 19.577], [3.851, 11.886, 19.577], [1.318, 12.906, 19.577], [5.51, 13.926, 19.577], [2.283, 1.682, 19.577], [0.188, 1.172, 21.8], [4.379, 2.192, 21.8], [1.846, 3.213, 21.8], [6.038, 4.233, 21.8], [3.505, 5.253, 21.8], [0.972, 6.274, 21.8], [5.163, 7.294, 21.8], [2.63, 8.314, 21.8], [6.822, 9.335, 21.8], [4.288, 10.355, 21.8], [1.756, 11.375, 21.8], [5.947, 12.396, 21.8], [3.414, 13.416, 21.8]]}, "run_times": ["search of a film's placings with PET-MAD (124 atoms): 116 s on 16 vCPUs (AMD EPYC).", "r²SCAN+rVV10 relaxation of a slab, 5 runs (52 to 124 atoms): 93 to 1,091 s each on 16 vCPUs (AMD EPYC, Intel Xeon)."]}